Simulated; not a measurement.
{"formula": "Pt9Al2Sn", "space_group": "P4/mmm", "property": "Bader charges", "method": {"name": "r²SCAN, with Bader's analysis of the density", "program": "our DFT code", "known_error": "In our tests on over 100 crystals, our DFT code's and VASP's mean charges of an element differed by 0.01 e in the median, and by about 0.3 e at most, in perchlorates, where our DFT code's match a calculation with all the electrons."}, "notes": ["Sites are numbered by element in the order of the structure's list, and are given only where an element's atoms differ by 0.05 e or more.", "A Bader charge is not an oxidation state: in a salt it's usually smaller, and in an alloy it also counts how the atoms share the space.", "Our own script averages the atoms' charges, and gives any maximum of the density on a bond between two like atoms of a non-metal or metalloid to those atoms.", "Electrons between the atoms, as in an electride, count as an atom's unless the density has a maximum there.", "The values leave out spin–orbit coupling."], "values": {"mean_charges_e": {"Pt": -0.62, "Al": 2.17, "Sn": 1.21}, "charges_of_unlike_sites_e": {"Pt1": -0.5, "Pt2": -0.74, "Pt3": -0.63, "Pt4": -0.58}, "mean_basin_volumes_Å3": {"Pt": 17.7, "Al": 5.2, "Sn": 13.5}}, "structure": {"cell": {"a": 3.933, "c": 11.826}, "sites": [["Pt", "1a", 0, 0, 0], ["Pt", "2e", 0, 0.5, 0.5], ["Pt", "2g", 0, 0, 0.338], ["Pt", "4i", 0, 0.5, 0.1771], ["Al", "2h", 0.5, 0.5, 0.3382], ["Sn", "1c", 0.5, 0.5, 0]], "relaxed_in": "r²SCAN", "starting_structure": "a calculated one from the Alexandria database"}, "ground_state": {"method": "r²SCAN", "program": "our DFT code", "energy_above_hull_meV_per_atom": 7, "magnetic_order": "none"}, "notes_on_the_results": {"notes": ["The remaining notes are on the crystal's structure and ground state.", "Spin–orbit coupling takes the ground state's density of states at the Fermi level from 0.54 to 0.41 per eV per atom."]}, "run_times": {"this_property": ["Our DFT code, r²SCAN single point with Bader charges (12 atoms, 486 k-points): 45 s on 4 vCPUs (Intel Xeon)."]}}